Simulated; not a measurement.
{"step": "AlBr2* → AlBr* + Br*", "face": "Al₃Sc(111)", "about": "Part of a network of reactions for the thermal atomic layer deposition of Al3Sc on itself. The slab was cut from the crystal at rev-vdW-DF2's lattice (a = 4.094 Å), and is 7.3 Å thick, with its lowest 50% of atoms held and Al and Sc outermost. In rev-vdW-DF2 it had the lowest surface energy of 9 endings of 5 low-index faces that aren't polar, each in its smallest cell, at chemical potentials midway between those of the film's equilibria with its two neighbouring solids. In rev-vdW-DF2's tests of this slab with Cl, CO and an adatom, a finer k-mesh than the energies' moved an energy of adsorption by up to 0.03 eV (2.3%), a wider cell (where the site was the same) by 0.04 eV (2.8%), and more held layers by 0.11 eV (7.6%), where the percentages are of those energies' mean size.", "method": "Plane-wave PAW DFT in our DFT code. rev-vdW-DF2 made the structures and vibrations, from starts that learned potentials proposed, and r²SCAN+rVV10, optB88-vdW and RPBE are single points on those structures. optB88-vdW is close kin to rev-vdW-DF2, so their agreement shows little, and RPBE has no dispersion, so it binds large fragments too weakly. A star marks what is adsorbed. Each fragment is alone in its cell on a clean face, where a film that grows is crowded and rough. Energies are electronic, with no zero-point energy unless they say so. The slab is Al48Sc16, with its lowest 32 atoms held, in a cell of 1.16 nm² by 25 Å, with a dipole correction. Its k-mesh is 2×2 shifted for structures and 3×3 shifted for energies, which are extrapolated from a Gaussian smearing of 0.2 eV. Each energy had a search for lower electronic states. rev-vdW-DF2's also tested for a magnet, and the other methods have spin only where it found one. Wavenumbers are with the slab held still, so by the reduced mass the stretch of a bond to one of its atoms is too low, by up to about half where that atom is much the lighter. Reactants and products are each at their lowest found, and apart, from runs that aren't among those timed here. Atoms count as bonded within 1.22 times the sum of their covalent radii plus 0.1 Å, and hollows of different stacking aren't told apart.", "search": "The learned potential PET-MAD began 18 scans and 40 guesses with the bonds half made, and refined the lowest, which it also tried at 24 other places. Another learned potential climbed from 32 copies of the lowest tops. DFT tried 4 of the lowest paths, and a lower one may exist. Moves between sites and conformers are taken to be faster than the step. One calculator jumped between all these structures, which is the likely cause of any warning on its trajectory's energy.", "known_errors": ["Against 15 barriers of small molecules on Ru, Rh, Ir and NiAl, derived from measurements (three are those of functionals that match molecular beams, one of them RPBE), the mean absolute error was 0.41 eV (46% of the mean size) in rev-vdW-DF2, 0.50 (55%) in r²SCAN+rVV10, 0.35 (39%) in optB88-vdW and 0.16 (18%) in RPBE. On average rev-vdW-DF2 put the 7 from the gas 0.56 eV (77%) too low, the 5 splittings on the surface 0.29 eV (31%) too low and the 3 recombinations 0.28 eV (22%) too high. In rev-vdW-DF2, 29 differences between them of over 0.2 eV (0.87 on average) were 58% off, and 86% had the right sign. So rev-vdW-DF2 missed our pass mark (0.2 eV and 25%, with differences under 50% off and 85% right in sign). RPBE met it. Trends between faces are barely tested. No measured case had a halogen, a precursor or a large ligand, or was on Mo or a silicide.", "In all 26 whole reactions that were checked against tabulated enthalpies (of metal halides, carbonyls and RuO₄), all four methods put the way from the gaseous precursor to the film too far uphill, by a mean 1.6 to 1.9 eV a molecule (47% to 57% of the mean size). Their spread doesn't show this error, and how it's shared among the steps is unknown.", "A random 162 steps were searched again on PET-MAD alone, about three times as hard and from another seed. In rev-vdW-DF2 its top was over 0.1 eV lower (about 14% of a typical barrier) in 24, and that much higher in 11. Only 10 of the lower ones were converged saddles that lead to the products, and those were at most 0.5 eV lower.", "As a test of the program alone, VASP made r²SCAN+rVV10 single points on the same structures for 1099 steps of smaller fragments without spin. Its barriers differed from our DFT code's by a mean 0.004 eV (0.6% of their mean size), and by at most 0.03."], "outcome": "The top is a saddle that was converged on DFT's forces, with a negative curvature along its mode. DFT relaxations from its two sides gave the structures before and after it. Those could stop at 0.05 eV/Å, so either may be a shelf and no true minimum.", "top_above_the_reactants_eV": {"rev-vdW-DF2": 0.12, "r²SCAN+rVV10": 0.12, "optB88-vdW": 0.13, "RPBE": 0.1, "range": "0.03 eV, 26% of their mean size (0.01 eV without RPBE)"}, "reaction_energy_eV": {"rev-vdW-DF2": -0.15, "r²SCAN+rVV10": -0.23, "optB88-vdW": -0.12, "RPBE": -0.18, "range": "0.11 eV, 65% of their mean size (0.11 eV without RPBE)", "signs": "agree"}, "rates": {"about": "By transition-state theory, at kT/h over the highest in free energy of the top and the two sides, with no tunnelling, diffusion or count of equivalent paths. Where two fragments meet, a constant is per site, and is to be multiplied by both coverages. The adsorbate's atoms vibrate harmonically on a rigid slab, with imaginary modes and those under 50 cm⁻¹ raised to that, which understates the entropy of what is loosely bound.", "°C": [200, 300, 400], "forward": {"rev-vdW-DF2_zero_point_change_to_the_top_eV": -0.01, "rev-vdW-DF2_prefactor_over_the_top_at_300_°C_per_s": "3.5e+12", "log10_rate_constant_per_s": {"rev-vdW-DF2": [11.3, 11.5, 11.7], "r²SCAN+rVV10": [11.3, 11.6, 11.7], "optB88-vdW": [11.3, 11.5, 11.7], "RPBE": [11.6, 11.8, 11.9], "range": [0.3, 0.3, 0.2], "range_without_RPBE": [0.0, 0.1, 0.0]}}, "backward": {"rev-vdW-DF2_zero_point_change_to_the_top_eV": -0.01, "rev-vdW-DF2_prefactor_over_the_top_at_300_°C_per_s": "3.3e+12", "log10_rate_constant_per_s": {"rev-vdW-DF2": [9.6, 10.1, 10.5], "r²SCAN+rVV10": [8.8, 9.5, 10.0], "optB88-vdW": [10.0, 10.4, 10.7], "RPBE": [9.7, 10.2, 10.5], "range": [1.2, 0.9, 0.7], "range_without_RPBE": [1.2, 0.9, 0.7]}}}, "in_rev-vdW-DF2": {"apart": {"AlBr2*": "Al to 2 Al and 1 Sc; Br to 1 Sc", "AlBr*": "Al to 3 Al", "Br*": "Br to 2 Al and 1 Sc"}, "along_the_path": {"before": {"eV_against_the_top_on_the_structures_mesh": -0.17, "parting_Al1–Br3_Å": 2.42, "bonded": "Al to 2 Al and 1 Sc; Br to 1 Sc"}, "top": {"eV_against_the_top_on_the_structures_mesh": 0.0, "parting_Al1–Br3_Å": 3.17, "bonded": "Al to 3 Al and 1 Sc; Br to 1 Sc"}, "after": {"eV_against_the_top_on_the_structures_mesh": -0.27, "parting_Al1–Br3_Å": 4.46, "bonded": "Al to 3 Al; Br to 2 Al and 1 Sc"}}, "at_the_top": {"bonds_to_the_slab_Å": {"Al1–Al(s)": [2.59, 2.6, 2.8], "Al1–Sc(s)": [3.4], "Br3–Sc(s)": [2.54]}, "own_bonds_Å": {"Al1–Br2": 2.28}, "bader_charge_e": -0.73, "bader_charges_e": {"Al1": 0.66, "Br2": -0.76, "Br3": -0.64}, "work_function_eV": {"clean": 4.43, "with_it": 5.13}, "d_band_centre_of_the_bonded_atoms_when_clean_eV": 1.95, "largest_move_of_a_slab_atom_Å": 0.33, "wavenumbers_cm-1": "61i 19 24 36 61 112 164 171 437", "structure_Å": "Al1 0.00 0.00 1.82; Br2 0.55 0.33 4.01; Br3 -2.69 -1.45 2.66; Sc(s) -2.56 -1.46 0.13; Al(s) 0.34 -1.62 -0.17; Al(s) -1.23 1.12 -0.17; Al(s) 1.79 1.05 -0.06"}}, "run_times": ["a search for a fragment's poses with the learned potential PET-MAD (67 atoms): 384 s on 16 vCPUs (AMD EPYC).", "a search for a step's saddles with the learned potential PET-MAD (67 atoms): 536 s on 16 vCPUs (AMD EPYC).", "rev-vdW-DF2 search for a saddle and its ends in our DFT code, with the learned potential PET-MAD choosing the steps, 2 runs (67 atoms): 219 to 529 s each on 16 vCPUs (AMD EPYC).", "rev-vdW-DF2 relaxation of a slab in our DFT code (64 atoms): 17 s on 16 vCPUs (AMD EPYC).", "rev-vdW-DF2 single point on a slab in our DFT code, with a search for lower electronic states, 3 runs (64 to 67 atoms): 14 to 170 s each on 16 vCPUs (AMD EPYC).", "r²SCAN+rVV10 single point on a slab in our DFT code, with a search for lower electronic states, 2 runs (64 to 67 atoms): 59 to 108 s each on 16 vCPUs (AMD EPYC).", "optB88-vdW single point on a slab in our DFT code, with a search for lower electronic states, 2 runs (64 to 67 atoms): 23 to 41 s each on 16 vCPUs (AMD EPYC).", "RPBE single point on a slab in our DFT code, with a search for lower electronic states, 2 runs (64 to 67 atoms): 12 to 43 s each on 16 vCPUs (AMD EPYC).", "searches for saddles and their ends with a learned potential, and not DFT (67 atoms): 14 s on one shared H100.", "rev-vdW-DF2 force constants of an adsorbate by finite differences in our DFT code (67 atoms): 168 s on 16 vCPUs (AMD EPYC)."]}